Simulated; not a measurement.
{"subject": "A step of wet etching: the Ge–Ge bond of GeHF₂–GeH₃, attacked in water by F⁻, with 3 further water molecules", "context": "The cluster is a free molecule that stands for one site of germanium, with no lattice to hold it. The etchant is met in ammonium fluoride and buffered HF. Clusters and etchants are crossed systematically, so this needn't be a workable etch, and one step's rate isn't a film's etch rate.", "cluster_smiles": "[F][GeH:1]([F])[GeH3:2]", "etchant_smiles": "[F-:3]", "numbered_atoms": "1 is the centre, 2 leaves it, and 3 or an atom like it attacks. Protons on N, O, S and halogens are free to move, so the names are of the starting forms.", "total_charge": -1, "method": {"search": "A learned potential (OrbMol-v2), with a correction for the solvent that we fitted to DFT, searched at random for the complexes, intermediates and saddles, with protons passing directly or by way of the other molecules. It kept only paths on which the named etchant breaks the named bond, though a water may bind the centre too, and which leave the cluster's other bonds whole. So an attack by another of the molecules, on another bond or on a capping group may be faster. Most of that search ran on a quicker network that we taught to copy the potential, which then refined the lowest. All structures are closed shells, so no path by way of radicals, or of the solid's own electrons and holes, was searched.", "structures_and_vibrations": "B3LYP-D4 in PySCF, in a C-PCM continuum of water with SMD's radii (but at least 2 Å for metals), then converged the lowest candidates, followed each saddle downhill to both its ends by relaxations in short steps, and gave the vibrations, by differences of its forces. Its basis is def2-SVP on H to F, and def2-TZVP on heavier atoms without the main groups' f functions, with diffuse functions on N, chalcogens and halogens. Every structure, vibration and energy here is from DFT or beyond. ", "energies": "Final energies are single points by PySCF, in the def2-TZVPD basis with density fitting, in SMD's continuum of water at 25 °C, with SMD18's radii for Br and I and at least 2 Å for each metal. Elements past Kr have def2's scalar-relativistic core potentials, and there is no other relativity, no spin–orbit coupling and no counterpoise correction. The second continuum is C-PCM, with 1.2 times the van der Waals radii (1.32 Å for H, and at least 2.4 Å for metals) and no surface tensions. The values in a vacuum are on the same structures. There most ions with two or more negative charges don't bind their last electrons, which only the basis holds in. CCSD(T) is a composite estimate of its basis limit in a vacuum, with ωB97M-V's solvation energy added: Hartree–Fock in quadruple zeta, MP2's correlation extrapolated from triple and quadruple zeta (both by PySCF), and Psi4's DLPNO-CCSD(T) less its local MP2 in triple zeta, with its normal cut-offs, but for a tight one on pairs and looser ones on triples. The bases are jun-cc-pV(n+d)Z for H, B to F and Al to Cl, cc-pwCVnZ for the d block, and aug-cc-pwCVnZ less its highest diffuse shell for the heavier p block, with core potentials from Cu on. The d block's outer cores and the heavier p block's d shells are correlated, and other cores are frozen. On 14 small reactions of ours, the local approximation was 0.014 eV (0.6% of their mean size) from canonical CCSD(T) on average, and at most 0.04 eV (3%), and bound every complex a little too weakly.", "charges_and_bond_orders": "Charges, Wiberg's bond orders (both in intrinsic atomic orbitals) and frontier levels are ωB97M-V's in SMD. Atoms are numbered by their lines in that point's own structure, and angles are in degrees.", "free_energies": "A free energy adds to each method's energy the zero-point and thermal terms of a rigid rotor and harmonic oscillator, with Grimme's free-rotor entropy for soft modes, at 1 mol/L. Each state is the lowest arrangement that was found for it, with no symmetry number or entropy of conformers, so values are for one bond. Changes of conformer and of hydrogen bonds, the moves of protons away from an intermediate's centre or within the reactants' and products' complexes, and a metal's uptake of water are all taken to be fast.", "barriers_and_rates": "The barrier is the largest rise in free energy along the path, from the separate reactants, their complex, or any intermediate that is reached before that rise's top. B3LYP-D4, with estimated thermal terms, judges which minima off the path are so reached. But where such a minimum seemed deep enough to raise the barrier, and its way in lay within about 30 kJ/mol of that top, ωB97M-V at 25 °C settles it for all methods. Every method's barrier is along the path that is lowest by ωB97M-V, which needn't be its own lowest. Rates are Eyring's, with no tunnelling or recrossing. The continuum is that of pure water at 25 °C at every temperature, which is a rough stand-in for a hot or concentrated bath, and its own entropy is counted in the energy. Bringing molecules together costs a gas's entropy here, so a barrier from the separate reactants probably grows too fast with temperature, by roughly 15 kJ/mol in 100 K, and these rates give no reliable activation energy."}, "known_errors": "These calculations missed their check against measurements, in every method. On 31 measured rates of molecules in water, ωB97M-V's barriers are 13 kJ/mol (17%) off on average, which is over a hundredfold in rate. It orders 49 of 53 clearly different pairs of molecules' rates rightly, but its differences are about as far off as the measured ones are large. Against 19 etch rates of Si, Ge and their compounds, each taken as one site's barrier, it's 27 kJ/mol (30%) off, and orders only 16 of 21 clear pairs rightly, so it doesn't predict selectivities. Its 22 activation energies are 30 kJ/mol (51%) too low on average. No molecule tested an oxidation, fluoride's attack on Si, or any bond of Si or Ge but Si–O, and nothing tested HfO₂, ZrO₂, a low-k film or any III–V compound but AlN. For bonds of Ge, ωB97M-V rightly makes SiGe slower than Si in TMAH, but with a barrier 40 kJ/mol (46%) too high. That of Ge in H₂O₂ is 57 (83%) too high, which wrongly makes it slower than Si there, though it really etches far faster. In our own tests, three new searches in place of the one, with an earlier and less thorough way of following them up, moved 102 barriers by 4 kJ/mol (6%) on average, 13 of them by over 10, and by at most 26. Converging and vibrating the structures again in a triple-zeta basis on every atom moved 21 smaller cases' barriers by 1.2 kJ/mol (1.4%) on average, and by at most 4. The forces leave out the grid's response. Adding it, on a finer grid, moved 34 structures' free energies by 0.3 kJ/mol on average (0.4% of a typical barrier), and by at most 3.", "separate_reactants": {"about": "The zero of every level is the cluster alone at 1 mol/L, and the etchant together with its waters at 1 mol/L, each in the continuum.", "cluster": {"centre": "Ge2", "centre's_charge": 1.17, "centre's_neighbours": [{"atoms": "Ge2–Ge4", "group": "GeH₃, which leaves", "length_ang": 2.443, "bond_order": 0.94, "charge": 0.31}, {"atoms": "Ge2–F1", "group": "F", "length_ang": 1.795, "bond_order": 0.61, "charge": -0.6, "hydrogen_bonds_accepted": 0, "angle_from_the_leaving_atom": 109}, {"atoms": "Ge2–F3", "group": "F", "length_ang": 1.794, "bond_order": 0.61, "charge": -0.6, "hydrogen_bonds_accepted": 0, "angle_from_the_leaving_atom": 109}, {"atoms": "Ge2–H5", "group": "H", "length_ang": 1.536, "bond_order": 0.91, "charge": -0.09, "angle_from_the_leaving_atom": 128}], "highest_filled_eV": -10.334, "lowest_empty_eV": 1.119}, "etchant_with_its_waters": {"molecules": "F⁻ + 3 H₂O", "highest_filled_eV": -11.043, "imaginary_modes_counted_as_real_per_cm": ["44i"]}}, "mechanism": "associative: the centre takes a new group, and the bond breaks afterwards", "lowest_path_found": [{"point": "the reactants' complex", "molecules": "Ge₂H₄F₂ + F⁻ + 3 H₂O", "free_energy_at_25_C_kJ_per_mol": {"ωB97M-V": 37.0, "PBE0-D3(BJ)": 38.4, "r²SCAN-D4": 33.6, "LC-ωPBE-D3(BJ)": 42.3, "ωB97M-V in C-PCM": 46.2}, "energy_without_thermal_terms_by_ωB97M-V_kJ_per_mol": -28.0, "centre": "Ge2", "centre's_charge": 1.15, "centre's_neighbours": [{"atoms": "Ge2–Ge4", "group": "GeH₃, which leaves", "length_ang": 2.445, "bond_order": 0.94, "charge": 0.32}, {"atoms": "Ge2–F1", "group": "F", "length_ang": 1.8, "bond_order": 0.6, "charge": -0.57, "hydrogen_bonds_accepted": 1, "angle_from_the_leaving_atom": 109}, {"atoms": "Ge2–F3", "group": "F", "length_ang": 1.808, "bond_order": 0.59, "charge": -0.57, "hydrogen_bonds_accepted": 2, "angle_from_the_leaving_atom": 109}, {"atoms": "Ge2–H9", "group": "H", "length_ang": 1.534, "bond_order": 0.92, "charge": -0.07, "angle_from_the_leaving_atom": 129}]}, {"point": "held point 1", "what": "No lower saddle was found for this part, in which Ge2–F5 forms. In its place this is the structure relaxed with Ge2–F5 held apart, from which DFT falls to the bonded side when it's let go.", "force_left_on_that_bond_eV_per_ang": 0.09, "free_energy_at_25_C_kJ_per_mol": {"ωB97M-V": 33.1, "PBE0-D3(BJ)": 34.7, "r²SCAN-D4": 31.4, "LC-ωPBE-D3(BJ)": 35.6, "ωB97M-V in C-PCM": 38.8}, "energy_without_thermal_terms_by_ωB97M-V_kJ_per_mol": -27.3, "note": "By ωB97M-V, with the thermal terms, it lies under a neighbouring minimum, and so is no barrier from that side.", "centre": "Ge2", "centre's_charge": 1.15, "centre's_neighbours": [{"atoms": "Ge2–Ge4", "group": "GeH₃, which leaves", "length_ang": 2.443, "bond_order": 0.94, "charge": 0.31}, {"atoms": "Ge2–F1", "group": "F", "length_ang": 1.796, "bond_order": 0.61, "charge": -0.59, "hydrogen_bonds_accepted": 0, "angle_from_the_leaving_atom": 109}, {"atoms": "Ge2–F3", "group": "F", "length_ang": 1.805, "bond_order": 0.59, "charge": -0.58, "hydrogen_bonds_accepted": 1, "angle_from_the_leaving_atom": 109}, {"atoms": "Ge2–F5", "group": "F", "length_ang": 3.367, "bond_order": 0, "charge": -0.69, "hydrogen_bonds_accepted": 3, "angle_from_the_leaving_atom": 69}, {"atoms": "Ge2–H9", "group": "H", "length_ang": 1.534, "bond_order": 0.91, "charge": -0.08, "angle_from_the_leaving_atom": 129}]}, {"point": "intermediate 1", "what": "an adduct", "molecules": "Ge₂H₄F₃⁻ + 3 H₂O", "free_energy_at_25_C_kJ_per_mol": {"ωB97M-V": 8.0, "PBE0-D3(BJ)": 14.1, "r²SCAN-D4": 4.5, "LC-ωPBE-D3(BJ)": 14.2, "ωB97M-V in C-PCM": -6.1}, "energy_without_thermal_terms_by_ωB97M-V_kJ_per_mol": -63.2, "centre": "Ge2", "centre's_charge": 1.15, "centre's_neighbours": [{"atoms": "Ge2–Ge4", "group": "GeH₃, which leaves", "length_ang": 2.434, "bond_order": 0.94, "charge": 0.25}, {"atoms": "Ge2–F1", "group": "F", "length_ang": 1.968, "bond_order": 0.39, "charge": -0.66, "hydrogen_bonds_accepted": 1, "angle_from_the_leaving_atom": 91}, {"atoms": "Ge2–F3", "group": "F", "length_ang": 1.948, "bond_order": 0.41, "charge": -0.66, "hydrogen_bonds_accepted": 1, "angle_from_the_leaving_atom": 93}, {"atoms": "Ge2–F5", "group": "F", "length_ang": 1.806, "bond_order": 0.59, "charge": -0.6, "hydrogen_bonds_accepted": 0, "angle_from_the_leaving_atom": 114}, {"atoms": "Ge2–H9", "group": "H", "length_ang": 1.533, "bond_order": 0.89, "charge": -0.12, "angle_from_the_leaving_atom": 135}]}, {"point": "saddle 1", "what": "Between the two ends of its descents, Ge2–O8 forms.", "unstable_mode_per_cm": "51i", "that_mode_mostly_changes": ["Ge2–O8"], "free_energy_at_25_C_kJ_per_mol": {"ωB97M-V": 61.7, "PBE0-D3(BJ)": 67.8, "r²SCAN-D4": 54.5, "LC-ωPBE-D3(BJ)": 73.6, "ωB97M-V in C-PCM": 39.3}, "energy_without_thermal_terms_by_ωB97M-V_kJ_per_mol": -6.7, "centre": "Ge2", "centre's_charge": 1.19, "centre's_neighbours": [{"atoms": "Ge2–Ge4", "group": "GeH₃, which leaves", "length_ang": 2.454, "bond_order": 0.9, "charge": 0.22}, {"atoms": "Ge2–F1", "group": "F", "length_ang": 1.837, "bond_order": 0.53, "charge": -0.64, "hydrogen_bonds_accepted": 0, "angle_from_the_leaving_atom": 107}, {"atoms": "Ge2–F3", "group": "F", "length_ang": 2.014, "bond_order": 0.35, "charge": -0.65, "hydrogen_bonds_accepted": 1, "angle_from_the_leaving_atom": 83}, {"atoms": "Ge2–F5", "group": "F", "length_ang": 1.842, "bond_order": 0.53, "charge": -0.63, "hydrogen_bonds_accepted": 0, "angle_from_the_leaving_atom": 147}, {"atoms": "Ge2–O8", "group": "OH₂", "length_ang": 2.632, "bond_order": 0.13, "charge": -0.78, "hydrogen_bonds_accepted": 0, "angle_from_the_leaving_atom": 78}, {"atoms": "Ge2–H9", "group": "H", "length_ang": 1.576, "bond_order": 0.82, "charge": -0.2, "angle_from_the_leaving_atom": 107}]}, {"point": "intermediate 2", "what": "an adduct", "molecules": "Ge₂H₆OF₃⁻ + 2 H₂O", "free_energy_at_25_C_kJ_per_mol": {"ωB97M-V": 57.4, "PBE0-D3(BJ)": 62.8, "r²SCAN-D4": 47.0, "LC-ωPBE-D3(BJ)": 68.6, "ωB97M-V in C-PCM": 37.3}, "energy_without_thermal_terms_by_ωB97M-V_kJ_per_mol": -16.0, "centre": "Ge2", "centre's_charge": 1.21, "centre's_neighbours": [{"atoms": "Ge2–Ge4", "group": "GeH₃, which leaves", "length_ang": 2.482, "bond_order": 0.86, "charge": 0.15}, {"atoms": "Ge2–F1", "group": "F", "length_ang": 1.885, "bond_order": 0.47, "charge": -0.66, "hydrogen_bonds_accepted": 0, "angle_from_the_leaving_atom": 167}, {"atoms": "Ge2–F3", "group": "F", "length_ang": 1.865, "bond_order": 0.49, "charge": -0.66, "hydrogen_bonds_accepted": 0, "angle_from_the_leaving_atom": 97}, {"atoms": "Ge2–F5", "group": "F", "length_ang": 1.948, "bond_order": 0.4, "charge": -0.63, "hydrogen_bonds_accepted": 1, "angle_from_the_leaving_atom": 88}, {"atoms": "Ge2–O8", "group": "OH₂", "length_ang": 2.221, "bond_order": 0.29, "charge": -0.72, "hydrogen_bonds_accepted": 0, "angle_from_the_leaving_atom": 91}, {"atoms": "Ge2–H9", "group": "H", "length_ang": 1.574, "bond_order": 0.82, "charge": -0.21, "angle_from_the_leaving_atom": 102}]}, {"point": "saddle 2", "what": "Between the two ends of its descents, Ge2–Ge4 breaks.", "unstable_mode_per_cm": "98i", "that_mode_mostly_changes": ["Ge2–Ge4"], "free_energy_at_25_C_kJ_per_mol": {"ωB97M-V": 125.5, "PBE0-D3(BJ)": 130.5, "r²SCAN-D4": 113.9, "LC-ωPBE-D3(BJ)": 147.8, "ωB97M-V in C-PCM": 105.9}, "energy_without_thermal_terms_by_ωB97M-V_kJ_per_mol": 62.5, "centre": "Ge2", "centre's_charge": 1.55, "centre's_neighbours": [{"atoms": "Ge2–Ge4", "group": "GeH₃, which leaves", "length_ang": 3.364, "bond_order": 0.17, "charge": -0.37}, {"atoms": "Ge2–F1", "group": "F", "length_ang": 1.792, "bond_order": 0.58, "charge": -0.6, "hydrogen_bonds_accepted": 0, "angle_from_the_leaving_atom": 172}, {"atoms": "Ge2–F3", "group": "F", "length_ang": 1.832, "bond_order": 0.53, "charge": -0.63, "hydrogen_bonds_accepted": 0, "angle_from_the_leaving_atom": 79}, {"atoms": "Ge2–F5", "group": "F", "length_ang": 1.789, "bond_order": 0.59, "charge": -0.59, "hydrogen_bonds_accepted": 0, "angle_from_the_leaving_atom": 78}, {"atoms": "Ge2–O7", "group": "OH₂", "length_ang": 2.048, "bond_order": 0.4, "charge": -0.71, "hydrogen_bonds_accepted": 0, "angle_from_the_leaving_atom": 101}, {"atoms": "Ge2–H9", "group": "H", "length_ang": 1.518, "bond_order": 0.86, "charge": -0.1, "angle_from_the_leaving_atom": 74}]}, {"point": "intermediate 3", "what": "an intermediate with the bond broken and a new group on the centre", "molecules": "GeH₃OF₃ + GeH₃⁻ + 2 H₂O", "free_energy_at_25_C_kJ_per_mol": {"ωB97M-V": 111.1, "PBE0-D3(BJ)": 114.4, "r²SCAN-D4": 98.8, "LC-ωPBE-D3(BJ)": 132.5, "ωB97M-V in C-PCM": 93.3}, "energy_without_thermal_terms_by_ωB97M-V_kJ_per_mol": 45.6, "centre": "Ge2", "centre's_charge": 1.62, "centre's_neighbours": [{"atoms": "Ge2–Ge4", "group": "GeH₃, which leaves", "length_ang": 4.439, "bond_order": 0, "charge": -0.36}, {"atoms": "Ge2–F1", "group": "F", "length_ang": 1.774, "bond_order": 0.61, "charge": -0.58, "hydrogen_bonds_accepted": 0, "angle_from_the_leaving_atom": 127}, {"atoms": "Ge2–F3", "group": "F", "length_ang": 1.788, "bond_order": 0.59, "charge": -0.57, "hydrogen_bonds_accepted": 1, "angle_from_the_leaving_atom": 69}, {"atoms": "Ge2–F5", "group": "F", "length_ang": 1.83, "bond_order": 0.54, "charge": -0.63, "hydrogen_bonds_accepted": 0, "angle_from_the_leaving_atom": 141}, {"atoms": "Ge2–O7", "group": "OH₂", "length_ang": 2.008, "bond_order": 0.43, "charge": -0.7, "hydrogen_bonds_accepted": 0, "angle_from_the_leaving_atom": 43}, {"atoms": "Ge2–H9", "group": "H", "length_ang": 1.518, "bond_order": 0.87, "charge": -0.1, "angle_from_the_leaving_atom": 72}]}, {"point": "saddle 3", "what": "Between the two ends of its descents, H15 moves from O7 to Ge4.", "unstable_mode_per_cm": "1110i", "that_mode_mostly_changes": ["O7–H15", "Ge4–H15"], "free_energy_at_25_C_kJ_per_mol": {"ωB97M-V": 114.6, "PBE0-D3(BJ)": 114.5, "r²SCAN-D4": 94.0, "LC-ωPBE-D3(BJ)": 129.3, "ωB97M-V in C-PCM": 93.9}, "energy_without_thermal_terms_by_ωB97M-V_kJ_per_mol": 58.6, "centre": "Ge2", "centre's_charge": 1.61, "centre's_neighbours": [{"atoms": "Ge2–Ge4", "group": "GeH₃, which leaves", "length_ang": 4.313, "bond_order": 0, "charge": -0.15}, {"atoms": "Ge2–F1", "group": "F", "length_ang": 1.802, "bond_order": 0.57, "charge": -0.57, "hydrogen_bonds_accepted": 1, "angle_from_the_leaving_atom": 70}, {"atoms": "Ge2–F3", "group": "F", "length_ang": 1.786, "bond_order": 0.6, "charge": -0.59, "hydrogen_bonds_accepted": 0, "angle_from_the_leaving_atom": 127}, {"atoms": "Ge2–F5", "group": "F", "length_ang": 1.85, "bond_order": 0.51, "charge": -0.65, "hydrogen_bonds_accepted": 0, "angle_from_the_leaving_atom": 143}, {"atoms": "Ge2–O7", "group": "OH₂", "length_ang": 1.933, "bond_order": 0.52, "charge": -0.77, "hydrogen_bonds_accepted": 0, "angle_from_the_leaving_atom": 40}, {"atoms": "Ge2–H9", "group": "H", "length_ang": 1.522, "bond_order": 0.87, "charge": -0.12, "angle_from_the_leaving_atom": 76}], "other_changing_bonds": [{"atoms": "Ge4–H15", "length_ang": 1.886, "bond_order": 0.51}, {"atoms": "O7–H15", "length_ang": 1.216, "bond_order": 0.41}]}, {"point": "the products' complex", "molecules": "GeH₂OF₃⁻ + GeH₄ + 2 H₂O", "free_energy_at_25_C_kJ_per_mol": {"ωB97M-V": -8.1, "PBE0-D3(BJ)": 7.6, "r²SCAN-D4": -11.5, "LC-ωPBE-D3(BJ)": -1.1, "ωB97M-V in C-PCM": -23.8}, "energy_without_thermal_terms_by_ωB97M-V_kJ_per_mol": -70.1, "centre": "Ge2", "centre's_charge": 1.58, "centre's_neighbours": [{"atoms": "Ge2–Ge4", "group": "GeH₄, which leaves", "length_ang": 4.163, "bond_order": 0, "charge": 0.38}, {"atoms": "Ge2–F1", "group": "F", "length_ang": 1.866, "bond_order": 0.48, "charge": -0.67, "hydrogen_bonds_accepted": 0}, {"atoms": "Ge2–F3", "group": "F", "length_ang": 1.919, "bond_order": 0.42, "charge": -0.64, "hydrogen_bonds_accepted": 1}, {"atoms": "Ge2–F5", "group": "F", "length_ang": 1.796, "bond_order": 0.58, "charge": -0.61, "hydrogen_bonds_accepted": 0}, {"atoms": "Ge2–O8", "group": "OH", "length_ang": 1.784, "bond_order": 0.78, "charge": -0.9, "hydrogen_bonds_accepted": 0}, {"atoms": "Ge2–H9", "group": "H", "length_ang": 1.524, "bond_order": 0.86, "charge": -0.14}]}], "barrier": {"at_25_C_kJ_per_mol": {"ωB97M-V": 125.5, "PBE0-D3(BJ)": 130.5, "r²SCAN-D4": 113.9, "LC-ωPBE-D3(BJ)": 147.8, "ωB97M-V in C-PCM": 112.0}, "range_over_the_methods_kJ_per_mol": 35.8, "that_range_as_percent_of_ωB97M-V's_barrier": 29, "by_ωB97M-V_it_runs": "from the separate reactants to saddle 2", "its_parts_by_ωB97M-V_kJ_per_mol": {"energy_in_a_vacuum": 21.9, "the_continuum": 40.6, "zero_point_energy": 6.0, "thermal_enthalpy": -1.8, "minus_T_times_entropy": 58.9}, "the_same_rise_by_the_structures'_B3LYP-D4_kJ_per_mol": 158.0}, "rates": [{"celsius": 25, "barrier_by_ωB97M-V_kJ_per_mol": 125.5, "log10_of_the_rate_per_second_with_1_mol_per_L_of_etchant": {"ωB97M-V": -9.2, "PBE0-D3(BJ)": -10.1, "r²SCAN-D4": -7.2, "LC-ωPBE-D3(BJ)": -13.1, "ωB97M-V in C-PCM": -6.8}, "log10_of_the_dilute_rate_constant_from_the_separate_reactants_by_ωB97M-V_L_per_mol_s": -9.2}, {"celsius": 80, "barrier_by_ωB97M-V_kJ_per_mol": 136.1, "log10_of_the_rate_per_second_with_1_mol_per_L_of_etchant": {"ωB97M-V": -7.3, "PBE0-D3(BJ)": -8.0, "r²SCAN-D4": -5.6, "LC-ωPBE-D3(BJ)": -10.6, "ωB97M-V in C-PCM": -4.4}}], "net_reaction": {"about": "That bond's reaction with the neutral reagent, between separate molecules in the continuum with no explicit water, each at 1 mol/L but for water, which is pure. Against eight measured equilibria, ωB97M-V's net reactions are 28 kJ/mol (109%) too favourable for the four in which HF replaces a borate's OH, and 6 (47%) off on average for the rest. Against the NBS tables (Wagman et al., J. Phys. Chem. Ref. Data 11, Suppl. 2, 1982), ωB97M-V in SMD hydrates a lone HF 14 kJ/mol (43%) too weakly, and a water 4 kJ/mol (16%) too strongly, which by itself makes the side with HF too high.", "smiles": "F + [F][GeH]([F])[GeH3] >> [F][GeH]([F])[F] + [GeH4]", "free_energy_at_25_C_kJ_per_mol": {"ωB97M-V": -27.1, "PBE0-D3(BJ)": -16.2, "r²SCAN-D4": -31.0, "LC-ωPBE-D3(BJ)": -25.2, "CCSD(T)": -22.1, "ωB97M-V in C-PCM": -27.5}, "energy_without_thermal_terms_by_ωB97M-V_kJ_per_mol": -17.8}, "other_saddles_or_held_points": {"about": "These are the structures' own B3LYP-D4 energies, with no thermal terms, above the reactants' complex. None is on the paths above.", "list": [{"between": ["the products' complex", "an intermediate with the bond broken and a new group on the centre"], "is_a_saddle": true, "energy_kJ_per_mol": 114.1, "changing_bonds_ang": ["O–H 1.25", "O–H 1.02", "O–H 1.17"]}, {"between": ["intermediate 1", "an intermediate with the bond broken and a new group on the centre"], "is_a_saddle": true, "energy_kJ_per_mol": 122.9, "changing_bonds_ang": ["Ge–Ge 3.43", "O–H 1.45", "O–H 1.05"]}, {"between": ["the products' complex", "intermediate 1"], "is_a_saddle": true, "energy_kJ_per_mol": 124.5, "changing_bonds_ang": ["Ge–Ge 3.40", "Ge–O 1.93", "Ge–H 2.31"]}, {"between": ["intermediate 3", "intermediate 1"], "is_a_saddle": true, "energy_kJ_per_mol": 124.8, "changing_bonds_ang": ["Ge–Ge 3.39", "Ge–O 1.91"]}]}, "starts_in_the_search": 7598, "doubts": ["Some of these results are doubtful; see the notes after them."], "series": ["Ge–GeH₃, with H or F on the centre, in which what changes is the number of F groups on the centre", "GeHF₂–GeH₃ with each etchant"], "structures_ang": {"the separate cluster": ["F 1.686 1.665 -0.081", "Ge -0.024 1.128 0.013", "F -0.552 1.630 -1.627", "Ge -0.096 -1.309 0.166", "H -0.685 2.150 0.949", "H 0.650 -1.853 -1.060", "H 0.596 -1.698 1.478", "H -1.575 -1.714 0.162"], "the reactants' complex": ["F -0.629 -1.197 -1.691", "Ge -0.783 -1.888 -0.036", "F -1.669 -0.515 0.739", "Ge 1.439 -2.078 0.966", "F 0.341 2.731 -0.416", "O 0.290 1.420 1.841", "O -2.133 1.961 -0.798", "O 1.290 0.950 -2.066", "H -1.868 -2.963 -0.194", "H 1.980 -3.452 0.552", "H 1.241 -1.974 2.482", "H 2.280 -0.929 0.403", "H -0.384 0.746 1.658", "H 0.341 1.940 0.992", "H -1.203 2.290 -0.671", "H -2.137 1.105 -0.341", "H 0.942 1.641 -1.437", "H 0.663 0.212 -1.982"], "held point 1": ["F -3.244 -1.553 -0.993", "Ge -1.876 -0.571 -0.369", "F -2.414 1.033 -0.998", "Ge 0.170 -1.231 -1.531", "F 0.840 0.808 1.067", "O 3.144 0.778 -0.110", "O 0.446 -1.250 2.592", "O -0.571 2.863 0.325", "H -2.152 -0.483 1.137", "H -0.268 -2.147 -2.685", "H 1.061 -1.976 -0.533", "H 0.823 0.051 -2.056", "H 2.248 0.781 0.332", "H 2.981 0.385 -0.979", "H 0.573 -0.458 1.997", "H -0.441 -1.574 2.379", "H -1.291 2.467 -0.192", "H -0.029 2.078 0.617"], "intermediate 1": ["F -2.109 -0.361 1.201", "Ge -1.440 -0.182 -0.641", "F -0.911 -0.078 -2.513", "Ge -0.410 1.961 -0.116", "F -3.159 -0.054 -1.177", "O 2.076 -0.575 0.558", "O 1.745 -0.794 -2.236", "O 0.137 -1.050 2.485", "H -0.982 -1.644 -0.592", "H -1.477 3.056 -0.315", "H 0.066 1.982 1.346", "H 0.776 2.232 -1.057", "H 2.344 0.340 0.734", "H 1.367 -0.756 1.223", "H 1.810 -0.725 -1.258", "H 0.823 -0.531 -2.435", "H -0.739 -0.828 2.088", "H 0.083 -1.992 2.705"], "saddle 1": ["F -1.599 -1.816 2.526", "Ge -0.476 -0.598 1.731", "F -1.633 -0.814 0.096", "Ge 1.131 -1.857 0.371", "F -1.527 0.907 1.891", "O 0.798 1.742 -1.870", "O -1.603 0.504 -2.148", "O 1.077 1.322 0.822", "H 0.264 -0.206 3.066", "H 0.668 -3.324 0.208", "H 1.301 -1.255 -1.037", "H 2.517 -1.871 1.061", "H 1.446 1.209 -2.354", "H -0.075 1.301 -2.039", "H -1.651 0.018 -1.282", "H -2.338 1.135 -2.129", "H 0.712 2.118 1.238", "H 0.987 1.483 -0.152"], "intermediate 2": ["F 0.989 -2.918 0.583", "Ge 0.665 -1.172 1.214", "F 2.339 -1.121 2.036", "Ge 0.133 1.237 1.485", "F 1.509 -0.724 -0.484", "O 0.837 1.199 -2.160", "O -1.716 0.281 -1.917", "O -1.186 -1.478 0.026", "H -0.106 -1.822 2.423", "H -1.216 1.657 0.851", "H 0.025 1.579 2.996", "H 1.207 2.188 0.897", "H 0.974 2.047 -1.713", "H 1.150 0.518 -1.513", "H -2.291 0.974 -1.559", "H -0.837 0.719 -2.053", "H -1.101 -2.343 -0.407", "H -1.376 -0.820 -0.705"], "saddle 2": ["F 0.050 -2.840 -0.901", "Ge -0.271 -1.442 0.173", "F -0.141 -2.452 1.696", "Ge -0.664 0.910 2.546", "F 1.411 -0.881 0.412", "O 2.093 -0.231 -2.796", "O -0.242 -0.276 -1.510", "O -0.788 2.144 -0.626", "H -1.764 -1.185 0.267", "H -0.909 2.336 3.226", "H -1.899 0.187 3.251", "H 0.436 0.428 3.594", "H -0.743 1.812 0.311", "H 0.639 -0.257 -1.987", "H 2.157 -0.947 -3.449", "H 2.819 -0.403 -2.175", "H -0.473 0.677 -1.285", "H -1.711 2.419 -0.747"], "intermediate 3": ["F -0.964 2.865 1.523", "Ge -0.509 1.230 2.037", "F -1.562 0.002 1.275", "Ge 1.896 -1.729 -0.237", "F -1.681 1.345 3.437", "O -1.561 -1.072 -1.347", "O 0.609 1.213 0.368", "O -0.710 1.481 -1.896", "H 0.709 0.870 2.867", "H 3.193 -2.141 -1.072", "H 2.025 -2.909 0.832", "H 0.874 -2.530 -1.185", "H 0.126 1.389 -0.503", "H 1.098 0.323 0.227", "H -1.634 -0.808 -0.411", "H -0.742 -1.603 -1.372", "H -1.049 0.551 -1.879", "H -0.119 1.525 -2.664"], "saddle 3": ["F -0.039 -1.755 -0.963", "Ge 1.395 -1.916 0.117", "F 1.007 -2.746 1.650", "Ge 0.729 2.234 -0.852", "F 1.675 -3.579 -0.642", "O -1.674 -0.217 1.873", "O 0.897 -0.260 0.982", "O -2.223 -0.019 -0.830", "H 2.771 -1.393 -0.270", "H 0.938 3.698 -0.300", "H 1.605 2.326 -2.161", "H -0.703 2.426 -1.507", "H -1.894 0.594 2.357", "H -2.017 -0.075 0.958", "H 0.887 0.723 0.265", "H -1.475 -0.631 -0.982", "H -0.012 -0.258 1.392", "H -1.866 0.849 -1.087"], "the products' complex": ["F 2.153 0.700 2.725", "Ge 1.463 -0.538 1.512", "F 0.791 -1.936 0.380", "Ge 0.126 2.282 -1.242", "F 1.878 -1.837 2.680", "O -2.376 -0.775 0.322", "O -0.744 -1.573 -1.767", "O -0.171 0.127 1.777", "H 2.474 -0.154 0.438", "H -1.332 1.905 -0.935", "H 0.795 2.848 0.022", "H 0.153 3.347 -2.355", "H -2.772 -1.579 0.691", "H -1.926 -1.072 -0.505", "H -0.442 -0.771 -2.221", "H -0.082 -1.715 -1.050", "H -0.883 -0.298 1.244", "H 0.894 1.037 -1.714"]}, "notes_on_the_results": {"doubts": ["The structures' own method gives a barrier 32 kJ/mol higher, so ωB97M-V's own saddle may lie elsewhere."]}, "run_times": ["search by a learned potential (OrbMol-v2) plus a model of solvation, 2 runs (10 to 18 atoms): 170 to 1,194 s each on 16 vCPUs (AMD EPYC, Intel Xeon).", "convergence of saddles, with the descents to their ends, by B3LYP-D4 in C-PCM water, in PySCF, 8 runs (18 atoms): 324 to 673 s each on 8 vCPUs (AMD EPYC, Intel Xeon).", "relaxation of the lowest candidates by B3LYP-D4 in C-PCM water, in PySCF, 5 runs (18 atoms): 202 to 424 s each on 8 vCPUs (AMD EPYC).", "vibrations by B3LYP-D4 in C-PCM water, in PySCF, 9 runs (18 atoms): 265 to 602 s each on 16 vCPUs (AMD EPYC, Intel Xeon).", "def2-TZVPD single points in PySCF, in four functionals in SMD water, and in ωB97M-V also in C-PCM and a vacuum, 17 runs (2 to 18 atoms): 11 to 695 s each on 4 vCPUs (AMD EPYC, Intel Xeon).", "search by a learned potential (OrbMol-v2) plus a model of solvation, 4 runs (2 to 8 atoms): 11 to 19 s each on 4 vCPUs (AMD EPYC).", "relaxation of the lowest candidates by B3LYP-D4 in C-PCM water, in PySCF, 5 runs (2 to 10 atoms): 12 to 149 s each on 4 vCPUs (AMD EPYC, Intel Xeon).", "vibrations by B3LYP-D4 in C-PCM water, in PySCF, 5 runs (2 to 10 atoms): 7 to 140 s each on 4 vCPUs (AMD EPYC, Intel Xeon)."]}